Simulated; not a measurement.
{"formula": "Tl2BiP2S7", "space_group": "C2/c", "property": "the gap in a hybrid made for molecules, with unscreened exchange at long range", "method": {"name": "a long-range corrected hybrid, starting from the crystal as relaxed in r²SCAN+rVV10", "program": "dft", "settings": {"hybrid": "LC-wPBE"}, "run_in": "LC-ωPBE", "as_run": ["The DFT code calculated the crystal as relaxed in r²SCAN+rVV10, with no atom moved, in LC-ωPBE, which has no exact exchange at short range and 100% at long range, on PBE."], "in_general": "CAM-B3LYP (Yanai et al., 2004) and LC-ωPBE (Vydrov and Scuseria, 2006) lack a crystal's screening. Spin–orbit coupling and zero-point motion are left out. Allowing for those, in our tests CAM-B3LYP's gaps were 1 to 3 eV too wide in semiconductors and main-group oxides, and LC-ωPBE's 4 to 5, reaching 5 and 7 with partly filled d shells. CAM-B3LYP was within about 1 eV in alkali halides and alkaline-earth fluorides. The DFT code gives the levels and the moments. Our own scripts find the band edges, taking levels between the k-mesh's points from a like hybrid of shorter range.", "caveats": ["Spin–orbit coupling, which is left out, may narrow this gap. In our tests on 266 insulators with bismuth, pooled over methods from PBE and r²SCAN to hybrids and G₀W₀, it took 0.45 eV off the gap in the median, and up to 1.7."]}, "notes": ["The DFT code calculated the crystal as relaxed in r²SCAN+rVV10, with no atom moved, in LC-ωPBE, which has no exact exchange at short range and 100% at long range, on PBE."], "structure": {"cell": {"a": 23.042, "b": 6.69, "c": 18.422, "beta": 121.01}, "sites": [["Tl", "8f", 0.0095, 0.0288, 0.3831], ["Tl", "8f", 0.1799, 0.4966, 0.5258], ["Bi", "8f", 0.1616, 0.4525, 0.7452], ["P", "8f", 0.049, 0.4773, 0.811], ["P", "8f", 0.163, 0.0065, 0.1351], ["S", "8f", 0.0256, 0.48, 0.9006], ["S", "8f", 0.098, 0.2237, 0.8095], ["S", "8f", 0.0986, 0.2301, 0.5842], ["S", "8f", 0.1013, 0.2804, 0.308], ["S", "8f", 0.1051, 0.257, 0.1005], ["S", "8f", 0.218, 0.032, 0.765], ["S", "8f", 0.2288, 0.0124, 0.0911]], "relaxed_in": "r²SCAN+rVV10", "starting_structure": "a measured one from the Crystallography Open Database"}, "values": {"band_gap_by_LC-ωPBE_in_eV": 7.28}, "notes_on_the_results": {"notes": ["Band gap (LC-ωPBE): 7.28 eV, indirect, from a point near k = (0, 0.33, 0) to Γ. The least direct gap is 7.32 eV, at Γ. Spin–orbit coupling, which is left out, may narrow this gap. In our tests on 266 insulators with bismuth, pooled over methods from PBE and r²SCAN to hybrids and G₀W₀, it took 0.45 eV off the gap in the median, and up to 1.7. r²SCAN+rVV10's own gap is 2.29 eV, from a point near k = (0, 0.33, 0) to a point near k = (0.31, 0, −0.38), and its least direct gap is 2.40 eV. Here k is in the reciprocal axes of the conventional cell."]}, "run_times": {"this_calculation": ["LC-ωPBE single point (48 atoms, 5 k-points): 2.6 min on 32 vCPUs (AMD EPYC).", "The DFT code, double-range-separated hybrid single point with band energies (48 atoms, 5 k-points, bands at 10 k-points): 18 min on 32 vCPUs (Intel Xeon).", "Together these used 11 vCPU-hours."]}}